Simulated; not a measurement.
{"formula": "VNiIrGa", "space_group": "I-4m2", "property": "magnetic ground state among collinear orders", "method": {"name": "r²SCAN", "program": "dft", "known_error": "On metals of V to Ni other than oxides and halides in our tests, it told rightly whether a magnet has a net moment or is an antiferromagnet in 82 of 96, made strong magnets' net moments 14% too large on average, and gave moments to 13 of 22 that have no magnetic order. Its competing phases and elements may have used any of our builds. Put on one zero, their energies agreed within 0.13 meV per atom in nine of ten, but about one magnetic run in fifty ended in another state."}, "notes": ["The moments are spins alone, and a site's is that within a sphere whose radius is about 0.4 of its atom's shortest bond.", "The values with spin–orbit coupling rest on a further run, with no atom moved and the spins started along c. All the others leave it out.", "The polarisation is averaged over about 0.1 eV.", "Moments that are too large can reverse the polarisation's sign, as they do in iron.", "In our tests r²SCAN made most magnetic metals' net moments too large, a few by over half. A weak moment can be several times too large, and even a large one may not be real."], "caution": "Some of these results are doubtful; see the notes after them.", "values": {"magnetic_order": "ferromagnetic", "kind_of_order_is_decided_in_this_method": true, "net_moment_μB_per_formula_unit": 0.99, "magnetisation_T": 0.22, "site_moments_μB": {"V": 0.62, "Ni": 0.37}, "spin_polarisation_at_fermi_level_percent": 63, "with_spin_orbit": {"sizes_of_spin_moments_μB": {"V": 0.62, "Ni": 0.37}, "net_spin_moment_μB_per_formula_unit": 0.99}, "without_it_on_the_same_k_points": {"sizes_of_spin_moments_μB": {"V": 0.62, "Ni": 0.37}, "net_spin_moment_μB_per_formula_unit": 0.99}, "list_of_orders": [{"order": "parallel spins", "energy_meV_per_magnetic_atom": 0}, {"order": "spins opposed in 1/4 of the Ni–V pairs at 2.60 Å, half of the V–V pairs at 3.83 Å, half at 4.44 Å and half of the Ni–V pairs at 4.63 Å (0.8 μB on V and 0.2 μB on Ni)", "energy_meV_per_magnetic_atom": 17.0}, {"order": "spins opposed in 1/4 of the Ni–V pairs at 2.60 Å, half of the V–V pairs at 3.83 Å, half at 4.44 Å and 3/4 of the Ni–V pairs at 4.63 Å (0.8 μB on V and 0.2 μB on Ni)", "energy_meV_per_magnetic_atom": 17.7}]}, "structure": {"cell": {"a": 3.834, "c": 7.029}, "sites": [["V", "2a", 0, 0, 0], ["Ni", "2c", 0, 0.5, 0.25], ["Ir", "2d", 0, 0.5, 0.75], ["Ga", "2b", 0, 0, 0.5]], "relaxed_in": "r²SCAN", "starting_structure": "a calculated one from the Alexandria database"}, "ground_state": {"method": "r²SCAN", "program": "dft", "energy_above_hull_meV_per_atom": 28}, "notes_on_the_results": {"notes": ["By their coarse meshes of k-points, the list's energies can be several meV off.", "This is the lowest state found from 11 collinear starts. The list's distances and energies, per V or Ni atom, are from rougher runs with fewer k-points, on the structure relaxed from parallel spins. With the two compared states relaxed and with the full k-points, the best other state (spins opposed in 1/4 of the Ni–V pairs at 2.60 Å, half of V–V at 3.83 Å, half at 4.44 Å and 3/4 of Ni–V at 4.63 Å) lies 15.0 meV per V or Ni atom higher. The list leaves out further states, from +24 up."]}}